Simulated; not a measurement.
{"formula": "SrPd4Au2", "space_group": "I4/mmm", "property": "optical response and colour of a metal", "method": {"name": "r²SCAN", "program": "dft", "known_error": "In our tests on 21 metals, its reflectance near 633 nm missed the measured one by 4 percentage points in the median, but by 19 to 28 in copper, TiN and AuAl₂, and in an earlier test by 38 in VN."}, "notes": ["The spectrum is that of independent particles, without local fields or spin–orbit coupling. The free electrons' damping isn't calculated, but taken as 0.1 eV. The transitions between bands are smeared by 0.1 eV, and their lifetimes, which would smooth peaks and dips, are left out.", "A reflectance is a flat surface's at normal incidence, and the colour is that of its mirror reflection in daylight. They and ε are means over polarisations. The film is free-standing and has that mean ε, and the sunlight is AM1.5G. The sphere is far smaller than the wavelength, and a value for a range is a mean over photon energy. The dip is the lowest clear local minimum from 390 to 750 nm, and its place is only rough.", "r²SCAN puts the filled d bands of Au too high, so any transitions from them begin too low, in a true metal by some tenths of an eV.", "The lowest plasmon is taken as the first energy at which ε₁ rises through zero with an ε₂ under 2, or under 5 if that zero is sharp. The strongest peak of energy loss can lie far higher. Over 8 eV ε₁ often grazes zero, so the plasmon can be many eV wide, and another zero could have counted. Its energy hasn't been tested against measurement."], "structure": {"cell": {"a": 6.884, "c": 5.414}, "sites": [["Sr", "2a", 0, 0, 0], ["Pd", "8h", 0.3018, 0.3018, 0], ["Au", "4d", 0, 0.5, 0.25]], "relaxed_in": "r²SCAN", "starting_structure": "a calculated one from the Alexandria database"}, "values": {"unscreened_plasma_energy_of_free_electrons_eV": 3.8, "least_unscreened_plasma_energy_over_polarisations_eV": 3.33, "polarisation_of_plasmon_and_onset": "along c", "lowest_plasmon_eV": 23.9, "interband_onset_eV": null, "reflectance_percent": {"450 nm": 45, "550 nm": 51, "633 nm": 55, "650 nm": 55}, "permittivity_at_633_nm": {"ε1": -2.7, "ε2": 17}, "dip_in_reflectance": {"wavelength_nm": 420, "reflectance_percent": 43}, "interband_ε2": {"0.5 eV": 42, "0.75 eV": 42, "1 eV": 33, "1.25 eV": 27, "1.5 eV": 20, "2 eV": 16, "3 eV": 11, "5 eV": 4.6}, "plasmonic_quality_−ε1/ε2_at_633_nm": 0.16, "colour_CIELAB": {"L*": 77, "a*": 2, "b*": 7, "C*": 7}, "sunlight_absorbed_by_an_opaque_piece_percent": 43, "daylight_through_a_10_nm_film_percent": 31, "width_of_hyperbolic_range_eV": 0.0, "absorption_of_a_small_sphere_in_water_um2_per_um3": {"400 to 700 nm": 19, "700 to 1350 nm": 6.2}, "mean_interband_ε2_from_800_to_2500_nm": 32}, "ground_state": {"method": "r²SCAN", "program": "dft", "energy_above_hull_meV_per_atom": 77, "magnetic_order": "none"}, "notes_on_the_results": {"notes": ["The free electrons' plasma energy is 3.80 eV (3.3 across c and 4.6 along c). The plasmon is given for light polarised along c, where the crystal conducts best. That polarisation's ε₁ first rises through zero at 1.07 eV, but with an ε₂ of 16 that is too damped to count as a plasmon. The lowest zero that is sharp, or has little loss, is the plasmon at 23.90 eV.", "For light polarised along c, the ε₂ of the transitions between bands is already over 1 at 0.3 eV, the lowest energy that is looked at, so no onset is given. A clear window, in which it stays under 1 just above the plasmon, is looked for only where the plasmon lies under 5 eV.", "At 633 nm, by axis, ε is −4.7 + 15i across c and 1.4 + 21i along c. Depending on the polarisation, it reflects 56% across c and 54% along c, a contrast of 2 points.", "The absorption of a small sphere of it in water has no strong, clear peak between 0.5 and 5 eV, but rises to 102 μm² per μm³ by 5 eV. The sphere's plasmon needs ε₁ near −3.5 and a small ε₂.", "From 1.08 eV to 2.12 eV, ε₁ is negative for one polarisation and positive for another, and that is the widest of several such stretches. But to count as hyperbolic it has to be larger in size than ε₂ in both, and no such range is 0.05 eV wide. Within that stretch it comes nearest at 1.76 eV, where ε is −4.9 + 17i across c and 4.6 + 19i along c."]}, "run_times": {"this_property": ["r²SCAN single point with independent-particle optics (7 atoms, 8×8×8 k-mesh, 124 bands, k·p interpolation between the k-points): 2.5 min on 4 vCPUs (Intel Xeon)."]}}